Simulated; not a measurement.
{"formula": "Mg3InSe4", "space_group": "P-43m", "property": "electric field gradients and quadrupole couplings", "method": {"name": "r²SCAN+rVV10", "program": "dft", "known_error": "In our tests on 74 crystals, 83 quadrupole couplings of various elements lay typically 10% from the measured ones, and within 25% four times in five, though small ones can be far off."}, "notes": ["The gradients are for atoms at rest. Vzz is the tensor's principal value of largest size. A coupling is the size of eQVzz/h, for the isotope's tabulated quadrupole moment Q (Stone, IAEA, INDC(NDS)-0833, 2021).", "Spin–orbit coupling is left out, which can move the gradients at and beside In. In our tests it moved some heavy elements' by next to nothing, and Bi's in Bi₂Se₃ by over half."], "caution": "Some of these results are doubtful; see the notes after them.", "structure": {"cell": {"a": 6.064}, "sites": [["Mg", "3c", 0, 0.5, 0.5], ["In", "1a", 0, 0, 0], ["Se", "4e", 0.2634, 0.2634, 0.2634]], "relaxed_in": "r²SCAN+rVV10", "starting_structure": "a calculated one from the Alexandria database"}, "values": {"sites": {"Mg": {"Vzz_1e21_V_per_m2": -0.56, "asymmetry": 0.0, "Vzz_axis": "along ⟨100⟩", "isotope": "25Mg", "quadrupole_coupling_size_MHz": 2.71, "highest_NQR_line_MHz": 0.814}, "In": {"Vzz_1e21_V_per_m2": 0.0}, "Se": {"Vzz_1e21_V_per_m2": 7.6, "asymmetry": 0.0}}}, "ground_state": {"method": "r²SCAN+rVV10", "program": "dft", "energy_above_hull_meV_per_atom": 148, "magnetic_order": "none"}, "notes_on_the_results": {"notes": ["Among the atoms of Mg, Vzz lies along 3 different directions.", "At Se, a coarser mesh of k-points may change the gradient by up to a quarter, or by 0.04 × 10²¹ V/m² where it is small."]}, "run_times": {"this_property": ["r²SCAN+rVV10 single point with electric field gradients (8 atoms, 2,048 k-points): 13 s on 16 vCPUs (Intel Xeon).", "r²SCAN+rVV10 single point with electric field gradients (8 atoms, 864 k-points): 41 s on 4 vCPUs (Intel Xeon).", "Together these used 6.2 vCPU-minutes."]}}